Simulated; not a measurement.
{"formula": "C6H10Br2Cl2CuN8", "space_group": "P2_1/c", "property": "orbital make-up of the electronic states", "method": {"name": "r²SCAN+rVV10, with Löwdin's projections of the states", "program": "our DFT code", "known_error": "In our tests on 61 crystals, our DFT code and VASP agreed within 0.05 eV on a centre and 1 point on a share nine times in ten, but another choice of orbitals often changes a share by 10 to 60% of itself, and typically moves a centre by 0.1 eV, or by 0.3 for an early metal's d and 0.7 for a metal's p."}, "notes": ["Our DFT code projects the states on free atoms' orbitals, made orthogonal by Löwdin's method, and our own script averages over energy, so counts and shares are approximate.", "A shell's centre is the mean energy of the middle 80% of its filled states, over all its element's atoms, and its marks are the means around their 10% and 90% points. Its count includes its share of the bonds, so a formally empty shell has one too.", "Energies are from the valence-band top, and states are counted down to −12 eV. A shell may have gaps between its marks, so its centre is a mean and needn't be a level. Weight in a distant band can pull a mark far out, and the centre too.", "The shares of the highest filled and the lowest empty state are means over any states that are degenerate with them. Those within 0.3 eV can differ, since a flatter band nearby can outweigh that state.", "The rest of the states lies in shells that aren't named, such as most elements' outer s, or in no orbital, as between the atoms. Most metals' empty p shells aren't projected on, so their neighbours' counts and shares take in part of that weight.", "These states are calculated without spin–orbit coupling, which would split Br 4p.", "The remaining notes are on the crystal's structure and ground state.", "Without a U, the gap in r²SCAN+rVV10 of a compound with moments on an open d shell can be several times too narrow.", "r²SCAN+rVV10 can choose the wrong magnetic order, or give one to a crystal that really has none."], "caution": "Some of these results are doubtful; see the notes after them.", "values": {"filled_shells": {"Cu 3d": {"electrons_per_atom": 9.4, "centre_eV": -2.58, "lower_mark_eV": -4.3, "upper_mark_eV": -1.1}, "C 2p": {"electrons_per_atom": 2.6, "centre_eV": -6.33, "lower_mark_eV": -9.5, "upper_mark_eV": -3.1}, "N 2p": {"electrons_per_atom": 2.7, "centre_eV": -5.19, "lower_mark_eV": -9.2, "upper_mark_eV": -2.8}, "H 1s": {"electrons_per_atom": 0.6, "centre_eV": -6.56, "lower_mark_eV": -10.2, "upper_mark_eV": -3.3}, "Br 4p": {"electrons_per_atom": 5.6, "centre_eV": -1.61, "lower_mark_eV": -3.5, "upper_mark_eV": -0.6}, "Cl 3p": {"electrons_per_atom": 5.1, "centre_eV": -3.21, "lower_mark_eV": -6.0, "upper_mark_eV": -2.1}}, "shares_within_0.3_eV_of_the_valence_band_top_percent": {"Br 4p": 62, "Cu 3d": 24, "N 2p": 9, "the rest": 5}, "shares_within_0.3_eV_of_the_conduction_band_bottom_percent": {"Cu 3d": 50, "Br 4p": 32, "N 2p": 10, "the rest": 7}, "shares_of_the_highest_filled_state_percent": {"Br 4p": 70, "Cu 3d": 21, "N 2p": 5, "the rest": 3}, "shares_of_the_lowest_empty_state_percent": {"Cu 3d": 49, "Br 4p": 33, "N 2p": 10, "C 2p": 1, "the rest": 8}, "other_spins_edge_below_the_valence_band_top_eV": 0.44, "other_spins_edge_above_the_conduction_band_bottom_eV": 2.09, "top_and_bottom_have_opposite_spins": true}, "structure": {"cell": {"a": 13.02, "b": 6.895, "c": 7.462, "beta": 92.05}, "sites": [["Cu", "2a", 0, 0, 0], ["C", "4e", 0.1481, 0.1738, 0.5217], ["C", "4e", 0.3086, 0.5313, 0.0265], ["C", "4e", 0.3676, 0.5767, 0.86], ["N", "4e", 0.1299, 0.1411, 0.9882], ["N", "4e", 0.2198, 0.0589, 0.9433], ["N", "4e", 0.2478, 0.1441, 0.4982], ["N", "4e", 0.2912, 0.1875, 0.9488], ["H", "4e", 0.0942, 0.065, 0.5629], ["H", "4e", 0.2547, 0.6468, 0.0567], ["H", "4e", 0.3167, 0.6261, 0.7505], ["H", "4e", 0.361, 0.5066, 0.1418], ["H", "4e", 0.4127, 0.047, 0.318], ["Br", "4e", 0.078, 0.7077, 0.7383], ["Cl", "4e", 0.4565, 0.7324, 0.4149]], "relaxed_in": "r²SCAN+rVV10", "starting_structure": "a measured one from the Crystallography Open Database"}, "ground_state": {"method": "r²SCAN+rVV10", "program": "our DFT code", "energy_above_hull_meV_per_atom": 336, "magnetic_order": "ferromagnetic", "kind_of_order_is_decided_in_this_method": false}, "notes_on_the_results": {"notes": ["What a shell has below the lowest energy that is counted, as in the 2s bands of N, O and F, is left out, so its count can be short. That limit may run through a band here, so the marks and centres of H 1s may depend on it.", "The remaining notes are on the crystal's structure and ground state.", "The magnetic order is undecided, since the lowest states are too close to rank with confidence."]}, "run_times": {"this_property": ["Our DFT code, r²SCAN+rVV10 single point with density of states (58 atoms, 60 k-points, 320-point k-mesh for the density of states, spin-polarised): 12 min on 16 vCPUs (Intel Xeon)."]}}